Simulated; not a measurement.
{"formula": "Ag2Sc2US6", "space_group": "C2/m", "property": "Bader charges", "method": {"name": "r²SCAN, with Bader's analysis of the density", "program": "our DFT code", "known_error": "In our tests on over 100 crystals, our DFT code's and VASP's mean charges of an element differed by 0.01 e in the median, and by about 0.3 e at most, in perchlorates, where our DFT code's match a calculation with all the electrons."}, "notes": ["A Bader charge is not an oxidation state: in a salt it's usually smaller, and in an alloy it also counts how the atoms share the space.", "Our own script averages the atoms' charges, and gives any maximum of the density on a bond between two like atoms of a non-metal or metalloid to those atoms.", "The values leave out spin–orbit coupling.", "The remaining notes are on the crystal's structure and ground state.", "A partly filled 5f shell has several states in r²SCAN, and a calculation can end in one that is up to 0.1 eV per atom above the lowest, with another gap and another ranking of the magnetic orders. An order of the 5f electrons can distort a crystal far more here than it really does: in our tests it strained a cubic one by 3.5%.", "The ground state's moments on uranium are the spins alone, without the orbital moments that spin–orbit coupling brings. The real moments on uranium, and their order, may be quite different, or they may vanish.", "r²SCAN puts the filled 5f levels of uranium too high and the empty ones too low, so the real gap may be much wider than r²SCAN's.", "r²SCAN can choose the wrong magnetic order, or give one to a crystal that really has none."], "values": {"mean_charges_e": {"Ag": 0.45, "Sc": 1.88, "U": 2.09, "S": -1.12}, "mean_basin_volumes_Å3": {"Ag": 21.2, "Sc": 10.2, "U": 18.9, "S": 28.4}}, "structure": {"cell": {"a": 6.728, "b": 11.523, "c": 6.537, "beta": 86.09}, "sites": [["Ag", "4i", -0.225, 0, 0.0499], ["Sc", "4h", 0, 0.3301, 0.5], ["U", "2c", 0, 0, 0.5], ["S", "4i", 0.3651, 0, 0.2875], ["S", "8j", 0.1608, 0.1718, 0.7171]], "relaxed_in": "r²SCAN", "starting_structure": "a calculated one from the Alexandria database"}, "ground_state": {"method": "r²SCAN", "program": "our DFT code", "energy_above_hull_meV_per_atom": 21, "magnetic_order": "antiferromagnetic"}, "run_times": {"this_property": ["Our DFT code, r²SCAN single point with Bader charges (22 atoms, 90 k-points, spin-polarised): 72 s on 16 vCPUs (AMD EPYC)."]}}